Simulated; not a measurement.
{"formula": "Nd7S6Cl9", "space_group": "P2/c", "property": "Bader charges", "method": {"name": "r²SCAN+rVV10, with Bader's analysis of the density", "program": "our DFT code", "known_error": "In our tests on ten compounds of lanthanides with 4f in the core, our DFT code's charge on the lanthanide was 0.03 to 0.08 e higher than VASP's, and no other element's differed by more."}, "notes": ["Sites are numbered by element in the order of the structure's list, and are given only where an element's atoms differ by 0.05 e or more.", "A Bader charge is not an oxidation state: in a salt it's usually smaller, and in an alloy it also counts how the atoms share the space.", "Our own script averages the atoms' charges, and gives any maximum of the density on a bond between two like atoms of a non-metal or metalloid to those atoms.", "The remaining notes are on the crystal's structure and ground state.", "Nd is calculated as trivalent, with its 4f electrons held in the core, so their moment and levels are left out. Its PAW file is pslibrary's, regenerated with an added f projector that was set by agreement with VASP.", "The gap in r²SCAN+rVV10 is usually too narrow, but the 4f levels that are left out, above all Pr's and Tb's, can really lie inside a wide gap, and make the real one narrower still."], "structure": {"cell": {"a": 24.327, "b": 6.672, "c": 6.964, "beta": 97.73}, "sites": [["Nd", "2e", 0, 0.2134, 0.25], ["Nd", "4g", 0.1434, 0.1959, 0.8785], ["Nd", "4g", 0.2849, 0.1961, 0.3632], ["Nd", "4g", 0.4231, 0.2186, 0.0082], ["S", "4g", 0.0715, 0.0384, 0.5752], ["S", "4g", 0.2175, 0.0556, 0.6191], ["S", "4g", 0.361, 0.0551, 0.6883], ["Cl", "2f", 0.5, 0.944, 0.25], ["Cl", "4g", 0.0598, 0.4561, 0.9424], ["Cl", "4g", 0.1895, 0.4336, 0.2318], ["Cl", "4g", 0.3207, 0.4185, 0.0345], ["Cl", "4g", 0.4442, 0.3851, 0.3864]], "relaxed_in": "r²SCAN+rVV10", "starting_structure": "a measured one from the Crystallography Open Database"}, "values": {"mean_charges_e": {"Nd": 2.06, "S": -1.25, "Cl": -0.77}, "charges_of_unlike_sites_e": {"Nd1": 2.07, "Nd2": 2.05, "Nd3": 2.04, "Nd4": 2.09}, "mean_basin_volumes_Å3": {"Nd": 18.8, "S": 29.0, "Cl": 28.3}}, "ground_state": {"method": "r²SCAN+rVV10", "program": "our DFT code", "energy_above_hull_meV_per_atom": 27, "magnetic_order_without_4f_moments": "none"}, "run_times": {"this_property": ["Our DFT code, r²SCAN+rVV10 single point with Bader charges (44 atoms, 40 k-points): 52 s on 16 vCPUs (AMD EPYC)."]}}